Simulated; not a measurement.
{"material": "amorphous SiO₂/largely crystalline HfO₂ with an oxide layer of 75% Y and 25% Nb", "family": "dipole layers between amorphous silica and largely crystalline hafnia", "design": {"dopant": "Nb", "codopant": "Y", "share": 75}, "added_cations_1e14_per_cm2": {"Nb": 1.81, "Y": 5.44}, "method": "Learned potentials made this structure. NEP89 quenched the two films, and PET-MAD relaxed them, and then, with every mass set to 25 u, melted the middle of the stack at 5000 K, held it at 3200 K for 4.5 ps, cooled it to 1400 K in 9 ps and then to 100 K, and relaxed it. r²SCAN at 500 eV (PAW, Γ point, dipole correction) then relaxed it for up to 12 steps, towards 0.12 eV/Å. Atoms tagged 0 stayed where the potentials put them, and those tagged 2 moved as one body. The undoped stacks' and crystalline oxides' values were calculated beforehand in the DFT code, with the same PAW files. A threshold shift is the vacuum step of a blank, which is the same stack with a layer of HfO₂, less this stack's.", "check_against_measurements": "This method missed its check: for six elements, differences between mean shifts were 0.32 V off, where 0.25 was allowed and predicting no change gives 0.44. That supports a large change's direction, and not its size. The other quantities are unchecked. No measured shift was compared for Nb. Measured with Y alone, in other stacks: −0.14 V for 0.1 nm of its oxide, and −0.22 V for 0.7 nm (Zheng et al., IEEE Transactions on Electron Devices, 2022).", "limits": "There is no silicon channel, gate metal or fixed charge, and the layer was put at the interface by hand. The potentials have no explicit long-range electrostatics. PET-MAD's energies favour large dipoles more than r²SCAN's do, so it probably exaggerates differences between layers. The slab's free faces can set its gap. The melt's height is fixed by an assumed volume for each oxide, which the added thickness mostly repeats.", "note": "This is one small glass. Its step scatters from glass to glass by 0.6 to 1.2 V, depending on the layer, so only the mean of many is a prediction. A state's shares are as the DFT code divides it among the atoms, and another division would give other shares.", "zero_of_the_shifts": "The blank only adds HfO₂ to HfO₂, which should shift nothing, yet its vacuum step lies 0.26 ± 0.05 V from that of the stack with no layer, for an unknown cause. So the zero of these shifts is unsure by about that much, and those from the blank were mostly more negative than the measured ones.", "threshold_shift_of_all_cells_V": {"mean": -0.374, "standard_error": 0.071, "cells": 128, "mean_from_the_stack_with_no_layer": -0.109}, "r2SCAN": {"vacuum_step_hafnia_less_silica_eV": -0.843, "slab_gap_eV": 3.509, "highest_filled_state_shares": {"Si": 0.0, "O": 0.95, "Hf": 0.04, "Nb": 0.0, "Y": 0.0}, "lowest_empty_state_shares": {"Si": 0.0, "O": 0.32, "Hf": 0.01, "Nb": 0.65, "Y": 0.02}, "threshold_shift_V": -0.008, "largest_force_left_eV_per_angstrom": 0.11, "dopants": {"Nb": {"effective_coordination_number": 4.95, "oxygen_bond_angstrom": 1.937, "share_of_its_oxygens_on_Si": 0.22, "share_of_its_oxygens_on_Hf": 0.44}, "Y": {"effective_coordination_number": 5.05, "oxygen_bond_angstrom": 2.244, "share_of_its_oxygens_on_Si": 0.39, "share_of_its_oxygens_on_Hf": 0.48}}, "Si_O_Si_bridges": 44, "oxygens_on_one_Si": 8, "O_O_bonds": 0}, "structure_from_the_learned_potentials": {"cell_angstrom": [10.5, 10.5, 29.0], "elements": "Si O Si O O O O O O Si O O O O Si Si O Si O Si O O O O Si O Si Si O O Si O O Si Si Si O O O Si O Si O O O Si Si Si Si O O O O O O O O O O O Si Si O O Si O O Si O O O O O O O Hf Hf O O Hf O O O Hf O O Hf O Hf O O Hf O Hf O O Hf Hf O O Hf O O Hf O O O O Hf Hf Hf O O O O O Hf O Hf O O O O O O O O Hf Hf O O O Hf Hf Hf O O O O O O Hf Hf O O O O O Nb O Y O O O Nb O O O Y Y Y Y O O O Y", "tags": "0001010000110101000111100111100111110110010100100001100100011101111000111121211111212121212121111122121121212222111221222221121112212212122212221111111111111111111111", "positions_angstrom": [[9.522, 5.212, 6.326], [1.116, 10.161, 7.536], [8.882, 2.516, 6.319], [1.442, 10.286, 11.558], [2.77, 6.05, 5.493], [8.663, 2.954, 12.429], [8.828, 3.955, 5.542], [6.67, 3.954, 8.892], [2.35, 8.626, 5.611], [1.227, 9.735, 5.947], [0.145, 7.937, 11.921], [9.422, 5.519, 12.493], [7.623, 1.512, 6.052], [4.486, 8.284, 9.992], [9.323, 7.994, 6.266], [3.459, 4.457, 9.067], [2.025, 3.406, 5.231], [4.542, 7.228, 8.776], [2.175, 1.933, 7.282], [2.749, 0.625, 11.139], [8.512, 0.952, 10.735], [0.156, 1.219, 9.127], [2.85, 2.146, 11.761], [5.944, 7.46, 7.958], [6.15, 8.318, 6.578], [4.064, 10.285, 11.647], [9.397, 7.147, 12.648], [9.456, 7.918, 9.292], [2.798, 0.696, 9.528], [8.635, 5.38, 7.693], [1.447, 2.0, 5.824], [6.982, 1.156, 13.211], [5.994, 2.247, 10.855], [6.628, 7.838, 13.472], [9.519, 4.103, 11.665], [2.164, 3.731, 11.781], [1.71, 0.561, 5.104], [4.246, 3.088, 9.199], [6.596, 9.133, 14.479], [3.375, 7.465, 6.062], [9.518, 6.581, 5.483], [8.453, 1.322, 12.382], [7.717, 8.217, 6.158], [4.394, 5.747, 9.365], [3.365, 7.484, 7.687], [2.111, 4.739, 6.207], [1.387, 8.863, 12.378], [8.258, 4.146, 8.669], [6.875, 0.624, 7.218], [3.033, 4.495, 7.503], [9.944, 7.774, 7.772], [9.459, 0.451, 13.271], [0.567, 3.617, 11.866], [5.924, 9.937, 6.67], [8.842, 2.826, 7.917], [9.71, 9.399, 9.761], [4.935, 7.755, 5.606], [0.576, 4.932, 6.706], [10.242, 9.147, 5.577], [2.761, 8.044, 11.996], [9.217, 0.398, 9.368], [5.784, 2.658, 9.342], [5.98, 1.523, 8.21], [8.905, 6.84, 10.204], [4.205, 8.632, 11.537], [9.042, 4.162, 10.111], [7.897, 7.771, 12.487], [1.67, 0.915, 8.434], [10.326, 1.927, 5.947], [8.086, 10.448, 8.063], [2.391, 4.402, 10.295], [1.449, 9.235, 13.938], [4.887, 8.791, 19.997], [6.552, 8.944, 18.11], [1.383, 4.569, 23.892], [1.56, 10.398, 18.328], [8.388, 6.014, 22.362], [10.122, 0.762, 18.294], [8.378, 1.003, 20.195], [10.086, 7.58, 19.805], [3.112, 3.842, 18.173], [1.421, 1.016, 20.168], [6.631, 2.178, 21.886], [10.106, 2.296, 19.726], [1.376, 2.125, 23.829], [6.647, 0.974, 18.308], [3.132, 3.421, 23.468], [1.394, 6.264, 20.165], [6.633, 3.428, 23.472], [1.309, 5.535, 16.295], [4.886, 9.819, 23.888], [3.115, 2.457, 19.767], [10.13, 7.421, 21.871], [3.12, 7.688, 19.684], [6.457, 2.452, 15.738], [8.491, 8.78, 19.702], [8.34, 10.193, 18.136], [4.924, 10.293, 18.567], [6.636, 10.148, 22.075], [8.389, 9.826, 23.886], [6.65, 2.353, 19.772], [3.136, 4.892, 22.076], [1.324, 10.345, 16.335], [6.631, 7.653, 19.745], [10.132, 10.147, 22.065], [4.932, 5.09, 16.287], [3.131, 2.171, 21.881], [10.094, 3.761, 18.198], [4.886, 0.762, 22.366], [10.136, 8.675, 23.454], [1.384, 0.759, 22.354], [10.125, 2.175, 21.875], [3.228, 1.098, 18.244], [8.023, 0.264, 16.078], [8.299, 6.229, 20.187], [8.384, 2.133, 23.838], [4.886, 6.01, 22.365], [6.6, 3.816, 18.183], [3.137, 8.673, 23.459], [6.646, 7.426, 21.88], [3.14, 7.419, 21.876], [3.138, 10.144, 22.068], [4.88, 4.571, 23.896], [4.906, 6.266, 20.209], [6.503, 6.383, 18.15], [1.385, 7.378, 23.824], [4.892, 1.024, 20.239], [1.392, 4.97, 18.45], [8.347, 4.865, 18.543], [8.396, 7.382, 23.837], [6.635, 4.899, 22.083], [3.247, 9.081, 18.091], [8.384, 0.766, 22.36], [1.385, 6.005, 22.358], [4.839, 4.973, 18.566], [4.879, 2.128, 23.842], [8.371, 3.502, 20.016], [4.891, 7.379, 23.835], [8.385, 4.576, 23.893], [10.135, 4.892, 22.072], [4.877, 3.535, 20.008], [6.641, 8.676, 23.464], [10.131, 3.422, 23.464], [1.387, 9.819, 23.879], [1.196, 8.76, 19.528], [6.036, 4.148, 13.793], [2.926, 4.382, 13.05], [3.766, 7.682, 15.356], [6.364, 0.55, 15.111], [9.719, 7.551, 14.232], [3.152, 9.81, 15.3], [8.193, 5.03, 16.291], [10.042, 6.266, 18.294], [4.571, 0.903, 14.298], [6.524, 4.304, 15.526], [1.354, 3.523, 19.95], [5.322, 8.023, 12.506], [3.202, 6.329, 18.252], [9.985, 9.83, 15.059], [9.835, 6.561, 16.117], [5.736, 7.765, 16.326], [3.085, 5.666, 15.07], [6.56, 6.661, 14.595], [5.15, 10.125, 16.395], [9.399, 8.679, 16.99], [5.12, 2.411, 12.745]]}, "structure_after_r2SCAN": {"cell_angstrom": [10.5, 10.5, 29.0], "elements": "Si O Si O O O O O O Si O O O O Si Si O Si O Si O O O O Si O Si Si O O Si O O Si Si Si O O O Si O Si O O O Si Si Si Si O O O O O O O O O O O Si Si O O Si O O Si O O O O O O O Hf Hf O O Hf O O O Hf O O Hf O Hf O O Hf O Hf O O Hf Hf O O Hf O O Hf O O O O Hf Hf Hf O O O O O Hf O Hf O O O O O O O O Hf Hf O O O Hf Hf Hf O O O O O O Hf Hf O O O O O Nb O Y O O O Nb O O O Y Y Y Y O O O Y", "tags": "0001010000110101000111100111100111110110010100100001100100011101111000111121211111212121212121111122121121212222111221222221121112212212122212221111111111111111111111", "positions_angstrom": [[9.522, 5.212, 6.326], [1.116, 10.161, 7.536], [8.882, 2.516, 6.319], [1.419, 10.206, 11.386], [2.77, 6.05, 5.493], [8.567, 2.929, 12.372], [8.828, 3.955, 5.542], [6.67, 3.954, 8.892], [2.35, 8.626, 5.611], [1.227, 9.735, 5.947], [0.176, 7.833, 11.58], [9.365, 5.477, 12.403], [7.623, 1.512, 6.052], [4.518, 8.361, 9.896], [9.323, 7.994, 6.266], [3.438, 4.458, 9.06], [2.025, 3.406, 5.231], [4.542, 7.228, 8.776], [2.175, 1.933, 7.282], [2.741, 0.558, 11.067], [8.414, 1.036, 10.567], [0.162, 1.219, 9.114], [2.781, 2.078, 11.671], [5.944, 7.46, 7.958], [6.15, 8.318, 6.578], [4.02, 10.21, 11.62], [9.288, 7.114, 12.176], [9.541, 7.929, 9.309], [2.847, 0.662, 9.461], [8.635, 5.38, 7.693], [1.447, 2.0, 5.824], [6.883, 1.027, 12.969], [5.941, 2.232, 10.829], [6.631, 7.775, 13.202], [9.474, 4.042, 11.633], [2.099, 3.642, 11.682], [1.71, 0.561, 5.104], [4.24, 3.104, 9.172], [6.594, 9.083, 14.167], [3.375, 7.465, 6.062], [9.518, 6.581, 5.483], [8.342, 1.306, 12.213], [7.717, 8.217, 6.158], [4.343, 5.766, 9.402], [3.365, 7.484, 7.687], [2.111, 4.739, 6.207], [1.359, 8.759, 12.155], [8.258, 4.146, 8.669], [6.875, 0.624, 7.218], [3.033, 4.495, 7.503], [9.944, 7.774, 7.772], [9.41, 0.425, 12.992], [0.51, 3.533, 11.838], [5.924, 9.937, 6.67], [8.842, 2.826, 7.917], [9.652, 9.42, 9.756], [4.935, 7.755, 5.606], [0.576, 4.932, 6.706], [10.242, 9.147, 5.577], [2.722, 7.939, 11.77], [9.201, 0.422, 9.304], [5.771, 2.663, 9.329], [5.98, 1.523, 8.21], [9.014, 6.81, 10.219], [4.172, 8.574, 11.444], [9.06, 4.153, 10.074], [7.766, 7.731, 12.076], [1.67, 0.915, 8.434], [10.326, 1.927, 5.947], [8.086, 10.448, 8.063], [2.299, 4.339, 10.212], [1.34, 9.068, 13.71], [4.65, 8.616, 19.506], [6.391, 8.842, 17.721], [1.161, 4.388, 23.368], [1.336, 10.262, 17.891], [8.166, 5.833, 21.838], [9.927, 0.652, 17.842], [8.133, 0.827, 19.659], [9.866, 7.438, 19.268], [2.895, 3.718, 17.648], [1.222, 0.872, 19.677], [6.409, 1.997, 21.362], [9.911, 2.174, 19.225], [1.154, 1.944, 23.306], [6.383, 0.884, 17.797], [2.91, 3.24, 22.945], [1.191, 6.098, 19.617], [6.411, 3.247, 22.949], [1.031, 5.44, 15.838], [4.664, 9.638, 23.365], [2.903, 2.322, 19.252], [9.908, 7.24, 21.348], [2.899, 7.516, 19.152], [6.222, 2.467, 15.119], [8.28, 8.63, 19.313], [8.128, 10.107, 17.794], [4.704, 10.143, 18.127], [6.414, 9.967, 21.552], [8.167, 9.645, 23.363], [6.417, 2.241, 19.259], [2.914, 4.711, 21.553], [1.136, 10.351, 15.926], [6.436, 7.496, 19.274], [9.91, 9.966, 21.541], [4.792, 5.037, 15.81], [2.909, 1.99, 21.357], [9.899, 3.604, 17.696], [4.664, 0.582, 21.843], [9.914, 8.494, 22.931], [1.162, 0.578, 21.83], [9.903, 1.994, 21.351], [3.026, 0.954, 17.749], [7.892, 0.268, 15.756], [8.095, 6.065, 19.678], [8.162, 1.952, 23.314], [4.664, 5.829, 21.842], [6.396, 3.699, 17.682], [2.915, 8.492, 22.935], [6.424, 7.245, 21.356], [2.918, 7.238, 21.352], [2.916, 9.963, 21.544], [4.658, 4.39, 23.373], [4.676, 6.099, 19.685], [6.322, 6.261, 17.659], [1.163, 7.197, 23.301], [4.674, 0.885, 19.748], [1.146, 4.82, 17.918], [8.162, 4.715, 18.042], [8.174, 7.201, 23.313], [6.413, 4.718, 21.559], [3.028, 8.952, 17.576], [8.162, 0.586, 21.836], [1.163, 5.824, 21.834], [4.633, 4.833, 18.045], [4.657, 1.947, 23.319], [8.167, 3.335, 19.508], [4.669, 7.198, 23.311], [8.163, 4.395, 23.37], [9.913, 4.712, 21.549], [4.654, 3.392, 19.488], [6.419, 8.495, 22.941], [9.909, 3.241, 22.941], [1.165, 9.638, 23.356], [0.998, 8.594, 19.047], [6.014, 4.323, 13.292], [2.915, 4.294, 12.906], [3.663, 7.624, 14.954], [6.233, 0.461, 14.819], [9.542, 7.637, 13.784], [3.008, 9.746, 15.032], [8.098, 4.85, 15.854], [9.807, 6.114, 17.771], [4.414, 0.831, 14.068], [6.413, 4.334, 15.045], [1.146, 3.373, 19.439], [5.232, 7.85, 12.377], [3.026, 6.216, 17.661], [9.839, 9.774, 14.746], [9.587, 6.479, 15.581], [5.586, 7.666, 15.95], [2.888, 5.65, 14.785], [6.694, 6.616, 14.351], [5.024, 9.937, 16.016], [9.248, 8.584, 16.667], [5.026, 2.454, 12.688]]}, "run_times": ["melt and quench of 2 cells with the learned potential PET-MAD, 64 runs (166 atoms): 2,129 to 5,341 s each on 4 vCPUs (AMD EPYC, Intel Xeon).", "r²SCAN relaxation, 128 runs (166 atoms): 112 to 781 s each on 16 vCPUs (AMD EPYC, Intel Xeon).", "HSE06 single point, 4 runs (166 atoms): 390 to 720 s each on 16 vCPUs (AMD EPYC, Intel Xeon)."]}